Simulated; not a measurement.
{"formula": "Y4Ag3Al", "space_group": "P4/mmm", "property": "relaxed structure and formation energy", "method": {"name": "r²SCAN", "program": "dft", "known_error": "On alloys and other crystals with few anions or none in our tests, it missed measured formation enthalpies by 0.05 eV per atom and volumes by 1.5% on average. Its competing phases and elements may have used any of our builds. Put on one zero, their energies agreed within 0.13 meV per atom in nine of ten, but about one magnetic run in fifty ended in another state."}, "notes": ["A learned potential took the relaxation's first steps, and DFT finished it. No distortion of lower symmetry was looked for, except any that an order of spins or orbitals brings, so the crystal may be unstable against one.", "The hull is built from a list of measured and predicted phases of these elements, in the same method. Most of those were relaxed by a learned potential and then loosely by DFT, which in a few left the potential's cell as it was.", "In our tests the cohesive energies of 22 transition metals missed by 0.4 eV per atom on average, and a compound carries its elements' errors in proportion.", "The states at the Fermi level are averaged over about 0.1 eV.", "A label such as Y1 counts that element's sites, in the structure's order.", "The formation energy is relative to hcp Y (ferromagnetic in r²SCAN, unlike the real metal; the moments lower that metal by about 40 meV per Y atom), fcc Ag and fcc Al.", "Our list of phases has no other structure of this formula, so none was compared."], "structure": {"cell": {"a": 3.608, "c": 14.619}, "sites": [["Y", "2g", 0, 0, 0.125], ["Y", "2g", 0, 0, 0.3747], ["Ag", "1c", 0.5, 0.5, 0], ["Ag", "2h", 0.5, 0.5, 0.2511], ["Al", "1d", 0.5, 0.5, 0.5]], "relaxed_in": "r²SCAN", "before_relaxation": {"source": "a calculated one from the Alexandria database", "space_group": "P4/mmm", "cell": {"a": 3.598, "c": 14.887}, "sites": [["Y", "2g", 0, 0, 0.1256], ["Y", "2g", 0, 0, 0.3755], ["Ag", "1c", 0.5, 0.5, 0], ["Ag", "2h", 0.5, 0.5, 0.2509], ["Al", "1d", 0.5, 0.5, 0.5]]}}, "values": {"formation_energy_eV_per_atom": -0.356, "energy_above_hull_meV_per_atom": 6, "cohesive_energy_eV_per_atom": 3.94, "band_gap_eV": 0.0, "states_at_fermi_level_per_eV_per_atom": 0.65, "unenhanced_sommerfeld_coefficient_mJ_per_K2_per_mol_of_atoms": 1.53, "density_g_per_cm3": 6.16, "volume_Å3_per_atom": 23.79, "magnetic_order": "none", "dimensions_of_bonding": 3, "is_polar": false, "nearest_neighbours_Å": {"Y–Ag": 3.13, "Y–Al": 3.14}, "neighbours": {"Y1": "8 Ag (4 at 3.14 and 4 at 3.15 Å) and 6 Y (4 at 3.61 and 2 at 3.65 Å)", "Y2": "4 Ag at 3.13 Å, 4 Al at 3.14 Å and 6 Y (4 at 3.61, 1 at 3.65 and 1 at 3.66 Å)", "Ag1": "8 Y at 3.14 Å and 6 Ag (4 at 3.61 and 2 at 3.67 Å)", "Ag2": "8 Y (4 at 3.13 and 4 at 3.15 Å), 5 Ag (4 at 3.61 and 1 at 3.67 Å) and 1 Al at 3.64 Å", "Al": "8 Y at 3.14 Å"}, "shortest_distances_of_other_pairs_Å": {"Al–Al": 3.61}, "lowest_mixture_of_other_formulas": [{"formula": "YAg", "space_group": "Pm-3m", "share_of_atoms": 0.75, "formation_energy_eV_per_atom": -0.323, "structure_is_from": "the Materials Project"}, {"formula": "YAl", "space_group": "Pbcm", "share_of_atoms": 0.25, "formation_energy_eV_per_atom": -0.479, "structure_is_by_analogy": true}], "energy_above_that_mixture_meV_per_atom": 6}, "notes_on_the_results": {"notes": ["The relaxed crystal is itself among the listed phases, one from Alexandria.", "No lower state came from starting with parallel or opposed spins."]}, "run_times": {"relaxation_and_ground_state": ["The learned potential PET-MAD, first guess at the structure, which DFT may not use (8 atoms): 12 s on 4 vCPUs (AMD EPYC).", "r²SCAN single point, 12 runs: from 8 s (8 atoms, 196 k-points, light settings) to 27 s (16 atoms, 100 k-points, spin-polarised, light settings) on 4 vCPUs (AMD EPYC), summing to 3.2 min.", "r²SCAN relaxation (8 atoms, 200 k-points, 4 steps): 15 s on 4 vCPUs (AMD EPYC).", "r²SCAN relaxation (8 atoms, 484 k-points, 4 steps): 11 s on 16 vCPUs (AMD EPYC).", "r²SCAN single point with band energies (8 atoms, 256 k-points, bands at 130 k-points): 8 s on 16 vCPUs (AMD EPYC).", "Together these used 20 vCPU-minutes."]}}